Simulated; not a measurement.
{"formula": "CrZrO4", "space_group": "P1", "property": "refractive index and optical absorption", "method": {"name": "r²SCAN+U by independent particles, moved to HSE06's gap, without excitons, local fields, phonons or spin–orbit coupling", "program": "dft", "known_error": "We have no test on magnets, and in our tests on 54 other crystals with direct gaps over 1.2 eV, it missed the refractive index measured below the gap by 3% on average."}, "notes": ["The onsets share the error of HSE06's gap. In our tests on 44 magnetic insulators of 3d metals, HSE06 missed the measured gap, mostly an edge of absorption, by 0.7 eV on average, and was usually too wide.", "Coordinates of k are in the reciprocal axes of the conventional cell.", "The remaining notes are on the crystal's structure and ground state.", "r²SCAN+U can choose the wrong magnetic order, or give one to a crystal that really has none."], "caution": "Some of these results are doubtful; see the notes after them.", "structure": {"cell": {"a": 4.735, "b": 4.859, "c": 11.588, "alpha": 90.51, "beta": 90.6, "gamma": 90.01}, "sites": [["Cr", "1a", 0, 0, 0], ["Cr", "1a", 0.0017, 0.5059, 0.1442], ["Cr", "1a", 0.504, 0.9711, 0.5004], ["Cr", "1a", 0.5254, 0.4897, 0.6439], ["Zr", "1a", 0.0117, 0.4672, 0.409], ["Zr", "1a", 0.0251, 0.9939, 0.7351], ["Zr", "1a", 0.494, 0.497, 0.9089], ["Zr", "1a", 0.5083, 0.0104, 0.2354], ["O", "1a", 0.2276, 0.8232, 0.8823], ["O", "1a", 0.23, 0.3301, 0.2624], ["O", "1a", 0.2363, 0.2969, 0.0241], ["O", "1a", 0.2366, 0.7991, 0.1221], ["O", "1a", 0.2834, 0.7873, 0.6213], ["O", "1a", 0.2947, 0.3198, 0.7611], ["O", "1a", 0.2914, 0.2979, 0.5211], ["O", "1a", 0.2932, 0.8263, 0.386], ["O", "1a", 0.7294, 0.6435, 0.7582], ["O", "1a", 0.7318, 0.1457, 0.3833], ["O", "1a", 0.7349, 0.1656, 0.6243], ["O", "1a", 0.743, 0.6755, 0.5219], ["O", "1a", 0.7849, 0.6753, 0.0185], ["O", "1a", 0.7852, 0.1765, 0.1236], ["O", "1a", 0.7921, 0.1467, 0.8864], ["O", "1a", 0.7907, 0.649, 0.2569]], "relaxed_in": "r²SCAN+U (U = 1 eV on Cr)", "starting_structure": "a calculated one from the Materials Project"}, "values": {"refractive_index_at_long_wavelengths": 2.32, "electronic_permittivity": 5.39, "refractive_index_at_589_nm": 2.49, "refractive_index_at_589_nm_by_polarisation": {"at 31° from c": 2.39, "at 10° from b": 2.51, "at 33° from a": 2.57}, "birefringence_at_long_wavelengths": 0.125, "birefringence_at_589_nm": 0.183, "abbe_number": null, "onset_of_direct_absorption_at_1_per_μm_eV": 2.5, "onset_above_band_gap_eV": 0.1, "onset_of_direct_absorption_at_10_per_μm_eV": 2.67, "direct_absorption_at_589_nm_per_μm": 0, "efficiency_of_an_ideal_solar_cell_0.5_μm_thick_by_direct_absorption_percent": 12.1}, "ground_state": {"method": "r²SCAN+U", "program": "dft", "energy_above_hull_meV_per_atom": 78, "magnetic_order": "ferromagnetic"}, "notes_on_the_results": {"notes": ["Every transition is moved up by 1.63 eV, which makes the least direct gap 2.47 eV, as in HSE06. The band gap in HSE06 is 2.40 eV, and without phonons nothing is absorbed between the two.", "The transition across r²SCAN+U's least direct gap, at the zone-boundary point k = (0.5, 0, 0), is forbidden or nearly so: its Kane energy 2|p|²/m is under 0.01 eV. No transition at that point up to 3.0 eV higher has a mean Kane energy of 1 eV.", "The polarisations' onsets lie close together: their spread, from where one reaches 1 per μm to where all do, is 0.07 eV.", "Up to 9 eV, the mean ε₂, smoothed by 0.1 eV, has peaks of 2.8 at 2.8 eV, 2.1 at 4.0 eV and 7.5 at 7.1 eV.", "The mean index rises by 0.3622 from 656 to 486 nm, for an Abbe number of 4.1, which doesn't count, since the crystal absorbs at or near those wavelengths.", "Sunlight (AM1.5G) offers 7.5 mA/cm² above the band gap of 2.40 eV, of which a film 500 nm thick on a mirror, with no reflection at its front, absorbs 6.3 by direct transitions. With only the radiative loss of a perfect absorber with that gap, a film's efficiency would be 12.1%. That is as uncertain as the absorption near the edge.", "The shift exceeds the gap that it corrects, so the strength of the absorption near the edge is uncertain. Where that absorption is strong, the index is uncertain too, even at long wavelengths. In a magnet one shift for all transitions is crude, and those within an ion's own shell, which colour many such crystals, are missing.", "The remaining notes are on the crystal's structure and ground state.", "In our tests on oxides of tetravalent or pentavalent Cr, so narrow a gap in r²SCAN with a U was typically a quarter of HSE06's. So it may be several times too narrow, though the only one that we could set against measurement was too wide."]}, "run_times": {"this_property": ["HSE06 single point with band energies (24 atoms, 36 k-points, bands at 7 k-points, spin-polarised): 2.4 min on 16 vCPUs (AMD EPYC).", "r²SCAN+U single point with independent-particle optics (24 atoms, 144 k-points, 207 bands, k·p interpolation between the k-points, spin-polarised): 2.9 min on 16 vCPUs (AMD EPYC).", "r²SCAN+U single point with independent-particle optics (24 atoms, 144 k-points, 1 k-point for the optics, 70 empty bands, spin-polarised): 2.8 min on 16 vCPUs (AMD EPYC).", "Together these used 2.2 vCPU-hours."]}}